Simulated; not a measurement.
{"formula": "Y4Rh2Zn5", "space_group": "P2/m", "property": "optical response and colour of a metal", "method": {"name": "r²SCAN", "program": "dft", "known_error": "In our tests on 21 metals, its reflectance near 633 nm missed the measured one by 4 percentage points in the median, but by 19 to 28 in copper, TiN and AuAl₂, and in an earlier test by 38 in VN."}, "notes": ["The spectrum is that of independent particles, without local fields or spin–orbit coupling. The free electrons' damping isn't calculated, but taken as 0.1 eV. The transitions between bands are smeared by 0.1 eV, and their lifetimes, which would smooth peaks and dips, are left out.", "A reflectance is a flat surface's at normal incidence, and the colour is that of its mirror reflection in daylight. They and ε are means over polarisations. The film is free-standing and has that mean ε, and the sunlight is AM1.5G. The sphere is far smaller than the wavelength, and a value for a range is a mean over photon energy.", "The lowest plasmon is taken as the first energy at which ε₁ rises through zero with an ε₂ under 2, or under 5 if that zero is sharp. The strongest peak of energy loss can lie far higher. Over 8 eV ε₁ often grazes zero, so the plasmon can be many eV wide, and another zero could have counted. Its energy hasn't been tested against measurement."], "values": {"unscreened_plasma_energy_of_free_electrons_eV": 4.07, "least_unscreened_plasma_energy_over_polarisations_eV": 3.89, "polarisation_of_plasmon_and_onset": "none, as they are those of the mean ε", "lowest_plasmon_eV": 12.5, "interband_onset_eV": null, "reflectance_percent": {"450 nm": 53, "550 nm": 60, "633 nm": 63, "650 nm": 64}, "permittivity_at_633_nm": {"ε1": -8.6, "ε2": 15}, "interband_ε2": {"0.5 eV": 101, "0.75 eV": 52, "1 eV": 31, "1.25 eV": 25, "1.5 eV": 22, "2 eV": 15, "3 eV": 8.7, "5 eV": 6.3}, "plasmonic_quality_−ε1/ε2_at_633_nm": 0.56, "colour_CIELAB": {"L*": 82, "a*": 0, "b*": 7, "C*": 7}, "sunlight_absorbed_by_an_opaque_piece_percent": 34, "daylight_through_a_10_nm_film_percent": 31, "width_of_hyperbolic_range_eV": 0.0, "absorption_of_a_small_sphere_in_water_um2_per_um3": {"400 to 700 nm": 23, "700 to 1350 nm": 5.0}, "mean_interband_ε2_from_800_to_2500_nm": 41}, "structure": {"cell": {"a": 6.983, "b": 3.662, "c": 9.011, "beta": 94.18}, "sites": [["Y", "2m", 0.2575, 0, 0.5532], ["Y", "2m", 0.3244, 0, 0.1355], ["Rh", "2n", 0.4344, 0.5, 0.3484], ["Zn", "1b", 0, 0.5, 0], ["Zn", "2n", 0.0555, 0.5, 0.3022], ["Zn", "2n", 0.293, 0.5, 0.8399]], "relaxed_in": "r²SCAN", "starting_structure": "a guess, made by putting other elements into a known structure and scaling its cell"}, "ground_state": {"method": "r²SCAN", "program": "dft", "energy_above_hull_meV_per_atom": 131, "magnetic_order": "none"}, "notes_on_the_results": {"notes": ["The free electrons' plasma energy is 4.07 eV (4.3 along b, 4.0 at 6° from c and 3.9 nearly perpendicular to the bc plane). With the transitions between bands, the lowest plasmon lies at 12.50 eV, where the mean ε₁ rises through zero and ε₂, with the free electrons' part, is 0.68.", "The mean ε₂ of the transitions between bands is already over 1 at 0.3 eV, the lowest energy that is looked at, so no onset is given. A clear window, in which it stays under 1 just above the plasmon, is looked for only where the plasmon lies under 5 eV.", "The absorption of a small sphere of it in water has no strong, clear peak between 0.5 and 5 eV, but rises to 81 μm² per μm³ by 5 eV. The sphere's plasmon needs ε₁ near −3.5 and a small ε₂."]}, "run_times": {"this_property": ["r²SCAN single point with independent-particle optics (11 atoms, 240 k-points, 120-point k-mesh for the optics, 168 bands, k·p interpolation between the k-points): 41 s on 16 vCPUs (AMD EPYC)."]}}